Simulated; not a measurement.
{"property": "XPS core-level shifts at a defect", "host": "monoclinic ZrO₂", "formula": "ZrO2", "space_group": "P2_1/c", "defect": "C on a site of O next to N on a site of O", "symbol": "C_O–N_O(+1)", "charge": 1, "series": ["Core-level shifts of C in monoclinic ZrO₂", "Core-level shifts of N in monoclinic ZrO₂", "Core-level shifts of the host's atoms around a guest on a site of O next to N on a site of O in monoclinic ZrO₂"], "method": "Every value is calculated by DFT, and not measured, in the plane-wave PAW program VASP 6.6.1. The cell has 144 sites, on a lattice from r²SCAN in our DFT code, with one mean-value k-point, a cutoff of 410 eV and the PAW files C, N, O and Zr_sv. The start is the lowest state of this charge in an earlier search of many sites, shapes and spins, in r²SCAN and HSE06. Its relaxation is in the meta-GGA r²SCAN, as a closed shell. That state's bonds, charges and core levels are used to choose at most three atoms, within 5.5 Å of the defect. On that structure, r²SCAN, the screened hybrid HSE06 and the GGA PBEsol give each one's binding energy as the difference of two total energies (ΔSCF), without and with a whole core hole. Its electron leaves the cell, the valence electrons relax, and the atoms and the other core electrons are held. The hole has no spin, and there is no spin–orbit coupling. Such an energy holds a constant of the PAW file, so only its shift is given, from a reference in the same supercell. Our own code aligns each cell with the perfect one by its far atoms' core levels, and takes out the potential of a charged defect's images, as Kumagai and Oba's point charges (Phys. Rev. B 89, 195205) in the crystal's calculated static permittivity. Bader charges are from critic2, with the smooth valence density summed in the whole density's basins, so they can differ from all-electron ones. The warm-ups start from neutral atoms' density, which in a charged cell draws a harmless warning from VASP's mixer (BRMIX).", "definitions": "A positive shift is to a higher binding energy. It's that between two peaks of one sample, with one Fermi level, in the limit of few defects. A defect that moves the Fermi level also moves all the peaks together, which isn't counted. A charged defect's own potential is counted, with no screening by free carriers or by a nearby defect of the other sign. The initial-state part is from the Kohn–Sham core level in the ground state, and the screening part is the rest, which is negative where the electrons screen the hole better than at the reference. The final state is the one that an SCF with a closed shell reached, and there are no satellites, widths or intensities. Few atoms lie beside a dilute defect, so a shift doesn't show that its peak could be seen. A small v is a vacancy.", "lab_check": "This method missed its lab check, whose mark was a mean miss of 25%. On 36 shifts of a host's atom with one or two known bonds changed, r²SCAN's mean miss was 0.63 eV, or 56% of the measured shifts' mean size (59% in HSE06 and 52% in PBEsol). Of the 34 that were measured at 0.3 eV or more, it gave 33 the right sign and 1 almost no shift, but it gave the smaller shift of Si–H in silicon the wrong sign. All are lines of O, C, Si, Ge or As, so no metal's line was checked, and none was measured at a lone defect in a bulk crystal. They are of the same bond at a surface, at an interface or in a film, where its strain, screening and charge differ. Our shift was too large in 13 of the 14 where our defect was charged (mostly O–H), and too small in 15 of the 22 where it was neutral. On 6 shifts between two forms of a guest, mostly in heavily doped or implanted samples, r²SCAN's mean miss was 2.55 eV (89%), with every sign right. Most of that miss is from two shifts in SiO₂ between forms of opposite charge, which it made about 2.5 times too large.", "known_error": "In our tests in r²SCAN, a cell about twice as large moved 35 shifts at 16 charged defects by a mean 0.02 eV (1.5% of their mean size) and at most 0.08, and 12 shifts at 6 neutral ones by a mean 0.04 eV (6%) and at most 0.15, at a deep defect in silicon. A cutoff of 600 eV with harder PAW files for the light elements moved 20 shifts by a mean 0.01 eV (0.7%). Like atoms' core levels in the perfect cells differ by up to 0.04 eV, and mostly by under 0.01, so a shift of under 0.1 eV means little. Searching 61 defects again, with three times the random moves, found a lower state at 7 of their 183 stable charges (4%).", "lines": [{"line": "C 1s", "atom": "C1", "which": "the defect's own C", "neighbours_in_r²SCAN": "1 N at 1.28 Å and 4 Zr at 2.34 to 2.84 Å", "Bader_charge_in_r²SCAN_e": -0.09, "against": "the line of C_i(+4) in the same crystal", "note": "With the hole in the reference the lowest empty level lies only 0.03 eV in r²SCAN and 0.03 eV in PBEsol above the highest filled one, at this k-point. So some charge may have fallen towards that hole, or another final state may lie close by, and this shift is less sure.", "shift_eV": {"r²SCAN": -7.77, "HSE06": -8.11, "PBEsol": -7.1}, "agreement_between_methods": "The three methods agree on the sign. They span 1.01 eV, or 13% of their mean size.", "parts_in_r²SCAN_eV": {"initial_state": -6.37, "screening": -1.4}, "alignment_and_images_included_in_r²SCAN_eV": -0.53, "reference_sites_in_r²SCAN": [{"neighbours": "3 O at 1.28 to 1.29 Å and 3 Zr at 2.48 to 2.87 Å", "Bader_charge_e": 2.27}]}, {"line": "N 1s", "atom": "N2", "which": "the defect's own N", "neighbours_in_r²SCAN": "1 C at 1.28 Å and 3 Zr at 2.15 to 2.68 Å", "Bader_charge_in_r²SCAN_e": -1.54, "against": "the line of N_O(-1) in the same crystal", "shift_eV": {"r²SCAN": 2.47, "HSE06": 2.48, "PBEsol": 2.35}, "agreement_between_methods": "The three methods agree on the sign. They span 0.13 eV, or 5% of their mean size.", "parts_in_r²SCAN_eV": {"initial_state": 2.27, "screening": 0.2}, "alignment_and_images_included_in_r²SCAN_eV": 0.33, "reference_sites_in_r²SCAN": [{"neighbours": "4 Zr at 2.11 to 2.19 Å and 4 O at 2.59 to 2.72 Å", "Bader_charge_e": -1.68}]}, {"line": "Zr 3d", "atom": "Zr4", "which": "the Zr whose bonds the defect changes most, or one of several such, which is on or near a site of its own, 2.2 Å from the nearest part of the defect", "neighbours_in_r²SCAN": "5 O at 2.11 to 2.18 Å, 1 N at 2.15 Å and 1 C at 2.34 Å", "Bader_charge_in_r²SCAN_e": 2.47, "against": "the line of Zr in the perfect crystal", "note": "With the hole the far atoms feel only part of the charge that they do of a hole in the perfect crystal (68% in r²SCAN, 67% in HSE06 and 71% in PBEsol). So some charge may have fallen towards that hole, or another final state may lie close by, and this shift is less sure.", "shift_eV": {"r²SCAN": -0.69, "HSE06": -0.78, "PBEsol": -0.55}, "agreement_between_methods": "The three methods agree on the sign. They span 0.23 eV, or 34% of their mean size.", "parts_in_r²SCAN_eV": {"initial_state": -0.24, "screening": -0.45}, "alignment_and_images_included_in_r²SCAN_eV": 0.18, "reference_sites_in_r²SCAN": [{"neighbours": "7 O at 2.05 to 2.27 Å", "Bader_charge_e": 2.66}]}], "structure_in_r²SCAN": {"shape": "One C lies between the sites, with 1 N at 1.28 Å, 4 Zr at 2.34 to 2.84 Å and 6 O at 2.54 to 2.96 Å. One N lies 0.81 Å from a 3-fold site of O, with 1 C at 1.28 Å, 3 Zr at 2.15 to 2.68 Å and 4 O at 2.67 to 2.76 Å. A 3-fold site of O is empty, 1.12 Å from the C and 2.17 Å from the N. Those two atoms are 1.28 Å apart. The empty site of O is of kind 2 of 2, which has 3 Zr at 2.05 to 2.16 Å in the perfect crystal. The site of O that holds N is of kind 2 of 2, which has 3 Zr at 2.05 to 2.16 Å in the perfect crystal.", "largest_force_eV_per_Å": 0.03, "triplet_above_the_closed_shell_at_this_structure_and_k_point_eV": 0.88, "nearest_and_most_shifted_atoms": {"columns": "atom, x, y and z (Å from the defect's middle), Bader charge (e), and initial-state shift (eV; C 1s, N 1s, O 1s and Zr 3d) from its own site in the perfect crystal, or for one of the defect's own atoms from its reference", "rows": ["C1 -0.265 0.142 0.177 -0.09 -6.37", "N2 0.198 -1.027 0.420 -1.54 +2.27", "Zr3 -1.123 2.317 0.188 +2.55 +0.14", "Zr4 2.000 -0.145 -0.354 +2.47 -0.24", "Zr5 -0.689 0.150 -2.617 +2.62 +0.32", "Zr6 -1.220 -2.842 0.117 +2.62 +0.20", "O7 -2.087 1.312 -1.521 -1.36 +0.45", "O8 -0.377 1.794 2.107 -1.27 +0.33", "O9 1.059 -0.838 -2.194 -1.32 +0.34", "O10 -1.808 -1.383 -1.356 -1.35 +0.17", "O11 0.160 -0.922 3.086 -1.29 +0.15", "Zr12 1.386 -2.400 2.391 +2.65 +0.40", "O13 -2.298 -1.302 1.356 -1.34 +0.10", "O14 0.494 1.723 -3.177 -1.31 +0.26", "O15 0.648 3.407 0.365 -1.31 +0.17", "O16 2.842 -1.283 1.294 -1.36 +0.50", "O17 -0.313 -3.459 1.941 -1.31 +0.34", "O18 -1.355 -1.262 -3.962 -1.34 +0.34"]}, "references": {"C_i(+4)": "One C lies between the sites, with 3 O at 1.28 to 1.29 Å and 3 Zr at 2.48 to 2.87 Å.", "N_O(-1)": "One N lies on a 4-fold site of O, with 4 Zr at 2.11 to 2.19 Å and 4 O at 2.59 to 2.72 Å. The site of O that holds N is of kind 1 of 2, which has 4 Zr at 2.15 to 2.27 Å in the perfect crystal."}, "primitive_cell_Å": ["5.1534 0.0000 -0.0098", "0.0000 5.2249 0.0000", "-0.8617 0.0000 5.2606"], "supercell_matrix": [[-1, -2, -1], [1, -2, 1], [-2, 1, 1]], "nearest_image_Å": 12.5}, "run_times": ["r²SCAN relaxation in VASP, with core levels and a triplet's single point, 3 runs (144 to 145 atoms): 720 to 827 s each on 16 vCPUs (AMD EPYC, Intel Xeon).", "r²SCAN relaxation of the perfect cell in VASP, with core levels and Bader charges (144 atoms): 405 s on 16 vCPUs (AMD EPYC).", "r²SCAN single point in VASP, and its Bader charges in critic2, 4 runs (144 to 145 atoms): 221 to 344 s each on 16 vCPUs (AMD EPYC).", "r²SCAN single points without a core hole and with each, in VASP, from a semilocal warm-up, 5 runs (144 to 145 atoms): 501 to 807 s each on 16 vCPUs (AMD EPYC, Intel Xeon).", "HSE06 single point without a core hole, in VASP, from a semilocal warm-up, 4 runs (144 to 145 atoms): 1,222 to 1,571 s each on 16 vCPUs (AMD EPYC).", "HSE06 single point with a core hole, in VASP, from a semilocal warm-up, 8 runs (144 to 145 atoms): 850 to 1,860 s each on 16 vCPUs (AMD EPYC).", "PBEsol single points without a core hole and with each, in VASP, from a semilocal warm-up, 5 runs (144 to 145 atoms): 239 to 549 s each on 16 vCPUs (AMD EPYC).", "PBEsol single point without a core hole, in VASP, from a semilocal warm-up (144 atoms): 140 s on 16 vCPUs (AMD EPYC)."]}